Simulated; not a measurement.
{"formula": "SrNi2Fe(PO4)3", "space_group": "Imma", "property": "band gap", "method": {"name": "HSE06, without phonons or spin–orbit coupling", "program": "dft", "known_error": "In our tests on 44 magnetic insulators of 3d metals, HSE06 missed the measured gap, mostly an edge of absorption, by 0.7 eV on average, and was usually too wide."}, "notes": ["Whether the gap is direct is judged in the zone of the magnetic cell, which is twice as large as the crystal's primitive cell and folds its bands.", "Excitations within a partly filled d shell can absorb light far below this gap.", "The remaining notes are on the crystal's structure and ground state.", "r²SCAN+U can choose the wrong magnetic order, or give one to a crystal that really has none."], "structure": {"cell": {"a": 10.401, "b": 13.163, "c": 6.519}, "sites": [["Sr", "4e", 0, 0.25, 0.4086], ["Ni", "8g", 0.25, 0.6335, 0.25], ["Fe", "4a", 0, 0, 0], ["P", "4e", 0, 0.25, 0.9135], ["P", "8g", 0.25, 0.0714, 0.25], ["O", "8h", 0, 0.1558, 0.0505], ["O", "8i", 0.118, 0.25, 0.7682], ["O", "16j", 0.1383, 0.0066, 0.7935], ["O", "16j", 0.2112, 0.1356, 0.4339]], "relaxed_in": "r²SCAN+U (U = 2.4 eV on Ni and 2.5 eV on Fe)", "starting_structure": "a calculated one from the Materials Project"}, "values": {"band_gap_eV": 3.44, "gap_type": "direct", "least_direct_gap_eV": 3.44, "sizes_of_the_largest_moments_within_atomic_spheres_μB": {"Fe": 4.08, "Ni": 1.73}}, "ground_state": {"method": "r²SCAN+U", "program": "dft", "energy_above_hull_meV_per_atom": 0, "band_gap_eV": 2.42, "magnetic_order": "antiferromagnetic"}, "run_times": {"this_property": ["HSE06 single point with band energies (76 atoms, 4 k-points, bands at 3 k-points, spin-polarised): 76 s on 32 vCPUs (AMD EPYC)."]}}